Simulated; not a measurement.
{"formula": "Ba5Ag2N", "space_group": "Fmmm", "property": "magnetic ground state among collinear orders", "method": {"name": "r²SCAN+rVV10", "program": "dft", "known_error": "On metals with no moment on V to Ni or in an f shell in our tests, it told rightly whether a magnet has a net moment or is an antiferromagnet in 4 of 7, gave moments to 7 of 18 that have no magnetic order, and made weak magnets' moments several times too large. Its competing phases and elements may have used any of our builds. Put on one zero, their energies agreed within 0.13 meV per atom in nine of ten, but about one magnetic run in fifty ended in another state."}, "caution": "Some of these results are doubtful; see the notes after them.", "structure": {"cell": {"a": 5.611, "b": 14.177, "c": 15.772}, "sites": [["Ba", "4a", 0, 0, 0], ["Ba", "16m", 0, 0.1329, 0.3775], ["Ag", "8i", 0, 0, 0.2086], ["N", "4b", 0, 0, 0.5]], "relaxed_in": "r²SCAN+rVV10", "starting_structure": "a calculated one from the Alexandria database"}, "values": {"magnetic_order": "ferromagnetic", "kind_of_order_is_decided_in_this_method": false, "net_moment_μB_per_formula_unit": 0.66, "magnetisation_T": 0.025, "spin_polarisation_at_fermi_level_percent": -1, "list_of_orders": [{"order": "parallel spins", "energy_meV_per_magnetic_atom": 0}, {"order": "no moments", "energy_meV_per_magnetic_atom": 3.4}]}, "ground_state": {"method": "r²SCAN+rVV10", "program": "dft", "energy_above_hull_meV_per_atom": 54}, "notes_on_the_results": {"notes": ["By their coarse meshes of k-points, the list's energies can be several meV off.", "The polarisation is averaged over about 0.1 eV, and is negative since it favours the minority spin.", "The magnetic order is undecided, since no order with opposed spins was tried. The values are for parallel spins. The moment lies between the atoms. DFT often gives a metal weak moments that the real one lacks, so this one's may not be real.", "This is the lowest state found from two collinear starts. The list's distances and energies, per Ba, are from rougher runs with fewer k-points, on the structure relaxed from parallel spins. With the two compared states relaxed and with the full k-points, the best other state lies 2.3 meV per Ba higher. Most of the moment lies outside the spheres of the atoms that count as magnetic, so these energies aren't couplings between those atoms' spins."]}}